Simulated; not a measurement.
{"formula": "YAg3P2S8", "space_group": "C2/c", "property": "lattice thermal conductivity", "of": {"temperature_K": 600}, "method": {"name": "the phonons' Boltzmann equation with three-phonon, four-phonon and isotope scattering, and wave-like tunnelling between branches, on forces from r²SCAN", "program": "The DFT code, phono3py 4.13 and FourPhonon 1.3, with our own scripts for the force constants", "known_error": "In our tests near 300 K, some in PBEsol, crystals that were too anharmonic for this method or had imaginary modes came out at 0.3 to 4 times the measured value."}, "notes": ["The crystal is taken as perfectly ordered, and any mixing of its elements on one kind of site, as in a solid solution, would usually lower the conductivity, and greatly if their masses differ widely.", "An element's sites are numbered in the order in which the structure lists them.", "Wavevectors q are in the reciprocal axes of the conventional cell.", "The remaining notes are on the crystal's structure and ground state.", "r²SCAN puts Cu's and Ag's filled d levels too high, so such a compound's gap is typically 0.6 to 1.1 eV too narrow, and can close."], "caution": "Some of these results are doubtful; see the notes after them.", "values": {"conductivity_W_per_m_K": null}, "structure": {"cell": {"a": 17.012, "b": 9.281, "c": 9.454, "beta": 123.32}, "sites": [["Ag", "4e", 0, 0.0681, 0.25], ["Ag", "8f", 0.151, 0.1138, 0.7749], ["Y", "4e", 0, 0.4672, 0.25], ["P", "8f", 0.098, 0.2575, 0.0679], ["S", "8f", 0.0419, 0.3224, 0.5803], ["S", "8f", 0.1251, 0.0527, 0.0235], ["S", "8f", 0.1346, 0.2636, 0.3123], ["S", "8f", 0.1684, 0.4057, 0.0195]], "relaxed_in": "r²SCAN", "starting_structure": "a calculated one from the Materials Project"}, "ground_state": {"method": "r²SCAN", "program": "dft", "energy_above_hull_meV_per_atom": 0, "magnetic_order": "none"}, "notes_on_the_results": {"notes": ["The conductivity isn't settled, since at 600 K the calculated widths of its phonons are on average 16.6% of their frequencies, counting none as over 100%, and we trust this perturbation theory only up to 8%. The fitted force constants give no imaginary phonon.", "The solution itself came to 0.43 W/(m K), as a mean over directions. That and the figures below may be far off, and count as no values. In our tests, crystals that were too anharmonic mostly came out at 0.4 to 0.9 times their measured conductivities, but CuI at 4 times. The force constants were fitted to the forces in 70 randomly displaced supercells, with Born charges found by perturbation theory with r²SCAN.", "By direction, the solution came to 0.41 W/(m K) along a, 0.46 along b and 0.50 along c, and its principal values are 0.34, 0.46 and 0.50. The lowest lies 8° from the normal to b and c.", "The heat capacity is 1.80 MJ/(m³ K). In displacements as large as classical thermal motion's, the cubic forces are 26% of the harmonic ones. The strongest bonds set that figure, which says little of a loosely held atom. Over all the modes, most of which carry little heat, the phonons' widths are on average 16.6% of their frequencies. Four-phonon collisions make 26% of the scattering of those that carry the heat.", "Half of the heat is carried by phonons below 24 cm⁻¹, and nine tenths below 87, in a spectrum that reaches 586 and whose widest gap runs from 414 to 518. Half is carried by free paths of over 7.8 nm, in modes that hold 0.31% of the heat capacity. Half is carried by phonons that are faster than 1.7 km/s, and half by those that live longer than 3.7 ps. These medians follow whichever modes still carry the heat, so more scattering can raise them.", "By frequency, in steps of 20 cm⁻¹ from zero, the shares of the heat are 34, 49, 4, 2, 2, 1, 1, 1, 1 and 1%, with 5% above 200. By branch, counted from the lowest at each wavevector, the first 6 carry 29, 34, 20, 1, 1 and 0%, and the other 78 together 15%.", "These are the 8 modes with the largest shares of the heat on this mesh of 210 wavevectors, each with its number of equivalent wavevectors, its frequency, speed and lifetime, and their joint share: branch 3 at q = (0, 1/7, 0), ×2, 21 cm⁻¹, 3.8 km/s, 7.5 ps, 5.3%; branch 2 at q = (1/3, 1/7, 0), ×4, 18 cm⁻¹, 2.2 km/s, 7.5 ps, 4.6%; branch 2 at q = (1/3, 1/7, −1/5), ×4, 18 cm⁻¹, 1.9 km/s, 7.6 ps, 3.5%; branch 3 at q = (1/3, 0, −1/5), ×2, 29 cm⁻¹, 3.3 km/s, 3.7 ps, 3.3%; branch 2 at q = (0, 1/7, 0), ×2, 11 cm⁻¹, 2.2 km/s, 14 ps, 3.2%; branch 3 at q = (1/3, 0, 0), ×2, 28 cm⁻¹, 3.2 km/s, 3.8 ps, 3.2%; branch 2 at q = (1/3, 0, 0), ×2, 13 cm⁻¹, 1.7 km/s, 14 ps, 3.1%; branch 3 at q = (0, 0, 1/5), ×2, 31 cm⁻¹, 3.1 km/s, 3.2 ps, 2.5%. The modes nearest Γ also stand for the longer waves that the mesh misses, so their shares, and those of the lowest frequencies, depend on the mesh. The four-phonon rates are sampled at random, so the lifetime and share of a mode that is scattered mostly that way can be far off.", "It would be 17% higher without four-phonon scattering, the same with one isotope of each element, and the same by relaxation times. Tunnelling between modes gives 63% of it, or 0.28 W/(m K), which is left out of the shares of the heat above. Our own correction for the longest sound waves, which phono3py's mesh samples poorly, gives 7% of the conductivity. In grains of 100 nm, whose walls scatter every phonon, it is 0.42 W/(m K), or 98% as much. Of the heat in those grains, tunnelling aside, half is carried below 25 cm⁻¹ and nine tenths below 99, and the lowest three branches carry 81%. With the bulk crystal's tunnelling, the conductivity within such a grain is 0.39 W/(m K) along a, 0.44 along b and 0.48 along c. Tunnelling isn't calculated again for the mean values without four-phonon scattering, with one isotope of each element and in grains, but is held at 0.28 W/(m K).", "By the fitted force constants, the lowest optical mode at Γ is 38 cm⁻¹, with 83% of its kinetic energy on Ag (47% on Ag2 and 36% on Ag1) and 14% on S; and the lowest mode of the waves that double the cell, at the zone-boundary point q = (1, 0, 0), is 19 cm⁻¹, moving the atoms mostly along b, with 47% of its kinetic energy on Ag (29% on Ag2 and 18% on Ag1), 32% on S and 13% on Y. Under 40 cm⁻¹ the fit can be off by tens of cm⁻¹, and can hide a weak instability.", "At 600 K its phonons are strongly damped. Heat then also shifts their frequencies, which is left out, and can change the value by a third or more.", "A separate calculation of its harmonic spectrum, by frozen waves, found no imaginary mode at its own wavevectors."]}, "run_times": {"this_property": ["Drawing of randomly displaced supercells: 2 s on 4 vCPUs (AMD EPYC).", "r²SCAN single point, 74 runs: from 15 s (84 atoms, 4 k-points) to 3.1 min (140 atoms, 12 k-points) on 16 vCPUs (AMD EPYC), summing to 42 min.", "r²SCAN DFPT permittivity and Born charges with their ground state (28 atoms, 3×3×3 k-mesh, further k-points of its own for the field's response): 2.0 min on 16 vCPUs (AMD EPYC).", "phono3py and FourPhonon, phonon Boltzmann transport with three-phonon scattering and randomly sampled four-phonon processes, after a fit of force constants to given forces (28 atoms, 210 three-phonon q-points): 11 min on 16 vCPUs (Intel Xeon).", "Together these used 15 vCPU-hours."]}}